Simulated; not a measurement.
{"formula": "C5H2Br2S3", "space_group": "P2_1/c", "property": "refractive index and optical absorption", "method": {"name": "r²SCAN+rVV10 by independent particles, moved to HSE06's gap, without excitons, local fields, phonons or spin–orbit coupling", "program": "dft", "known_error": "In our tests on three crystals of molecules or rare-gas atoms the refractive index was 6 to 9% too high, partly because their relaxed cells are denser than the measured ones."}, "notes": ["Local fields, which are strong in a molecule or a molecular ion, would lower the index most along its bonds, and can halve the birefringence.", "The onsets rest on HSE06's gap, which is too narrow in such crystals, and leave out excitons, which lower a real edge and so take back much of that error, or reverse it. In our two tests, that gap lay 0.3 and 0.4 eV above the measured edge of absorption.", "The remaining notes are on the crystal's structure and ground state.", "In a crystal of molecules, the gap in r²SCAN+rVV10 was typically 35 to 45% narrower than by G₀W₀ in our tests."], "structure": {"cell": {"a": 7.403, "b": 10.992, "c": 11.136, "beta": 113.77}, "sites": [["C", "4e", 0.0056, 0.2015, 0.4576], ["C", "4e", 0.0885, 0.5429, 0.1922], ["C", "4e", 0.1118, 0.0296, 0.3596], ["C", "4e", 0.1502, 0.6427, 0.1355], ["C", "4e", 0.4531, 0.5817, 0.3431], ["H", "4e", 0.3984, 0.0438, 0.1219], ["H", "4e", 0.44, 0.6428, 0.4166], ["S", "4e", 0.2289, 0.1373, 0.4784], ["S", "4e", 0.2756, 0.042, 0.8098], ["S", "4e", 0.4039, 0.6668, 0.1924], ["Br", "4e", 0.0044, 0.6668, 0.4398], ["Br", "4e", 0.2536, 0.5871, 0.8118]], "relaxed_in": "r²SCAN+rVV10", "starting_structure": "a measured one from the Crystallography Open Database"}, "values": {"refractive_index_at_long_wavelengths": 1.97, "electronic_permittivity": 3.87, "refractive_index_at_589_nm": 2.03, "refractive_index_at_589_nm_by_polarisation": {"at 6° from c": 1.9, "along b": 2.01, "nearly perpendicular to the bc plane": 2.18}, "birefringence_at_long_wavelengths": 0.24, "birefringence_at_589_nm": 0.283, "abbe_number": 20, "onset_of_direct_absorption_at_1_per_μm_eV": 3.96, "onset_above_band_gap_eV": 0.21, "onset_of_direct_absorption_at_10_per_μm_eV": 4.14, "direct_absorption_at_589_nm_per_μm": 0, "efficiency_of_an_ideal_solar_cell_0.5_μm_thick_by_direct_absorption_percent": 0.1}, "ground_state": {"method": "r²SCAN+rVV10", "program": "dft", "energy_above_hull_meV_per_atom": 279, "magnetic_order": "none"}, "notes_on_the_results": {"notes": ["Every transition is moved up by 0.92 eV, which makes the least direct gap 3.81 eV, as in HSE06. The band gap in HSE06 is 3.75 eV, and without phonons nothing is absorbed between the two.", "The transition across r²SCAN+rVV10's least direct gap, at Γ, is weak: its Kane energy 2|p|²/m is 0.06 eV, as a mean over polarisations. The first transition at that point whose mean Kane energy is 1 eV or more lies 0.36 eV higher.", "The polarisations' onsets lie close together: their spread, from where one reaches 1 per μm to where all do, is 0.03 eV.", "Up to 11 eV, the mean ε₂, smoothed by 0.1 eV, has peaks of 3.9 at 4.6 eV, 2.8 at 6.0 eV and 6.3 at 10.5 eV."]}, "run_times": {"this_property": ["HSE06 single point with band energies (48 atoms, 12 k-points, bands at 7 k-points): 51 s on 32 vCPUs (Intel Xeon).", "r²SCAN+rVV10 single point with independent-particle optics (48 atoms, 24 k-points, 273 bands, k·p interpolation between the k-points): 50 s on 16 vCPUs (AMD EPYC).", "r²SCAN+rVV10 single point with independent-particle optics (48 atoms, 24 k-points, 1 k-point for the optics, 81 empty bands): 29 s on 16 vCPUs (AMD EPYC).", "Together these used 48 vCPU-minutes."]}}